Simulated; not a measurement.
{"formula": "C7H7NO5U", "space_group": "P-1", "property": "refractive index and optical absorption", "method": {"name": "r²SCAN+rVV10 by independent particles, moved to HSE06's gap, without excitons, local fields, phonons or spin–orbit coupling", "program": "dft", "known_error": "In our tests on 54 crystals with direct gaps over 1.2 eV, it missed the refractive index measured below the gap by 3% on average, while Abbe numbers were about a quarter too high, and absorption near the edge was often only half the measured."}, "notes": ["The onsets share the error of HSE06's gap.", "The remaining notes are on the crystal's structure and ground state.", "The gap in r²SCAN+rVV10 is typically 20 to 30% too narrow, by our tests.", "With spin–orbit coupling a gap in r²SCAN+rVV10 is usually too narrow, so it needn't be nearer the real one than the gap without."], "caution": "Some of these results are doubtful; see the notes after them.", "values": {"refractive_index_at_long_wavelengths": 1.78, "electronic_permittivity": 3.17, "refractive_index_at_589_nm": 1.82, "refractive_index_at_589_nm_by_polarisation": {"at 30° from c": 1.68, "at 35° from b": 1.85, "at 36° from a": 1.91}, "birefringence_at_long_wavelengths": 0.217, "birefringence_at_589_nm": 0.235, "abbe_number": 29, "onset_of_direct_absorption_at_1_per_μm_eV": 3.94, "onset_above_band_gap_eV": 0.1, "onset_of_direct_absorption_at_10_per_μm_eV": 4.8, "direct_absorption_at_589_nm_per_μm": 0, "efficiency_of_an_ideal_solar_cell_0.5_μm_thick_by_direct_absorption_percent": 0.1}, "structure": {"cell": {"a": 6.4, "b": 8.098, "c": 8.912, "alpha": 90.05, "beta": 96.66, "gamma": 110.37}, "sites": [["N", "2i", 0.0812, 0.4836, 0.2468], ["H", "2i", 0.0506, 0.289, 0.9159], ["H", "2i", 0.092, 0.0725, 0.2552], ["H", "2i", 0.208, 0.0838, 0.5256], ["H", "2i", 0.2851, 0.9898, 0.8982], ["H", "2i", 0.3117, 0.3789, 0.348], ["H", "2i", 0.3345, 0.4311, 0.9579], ["H", "2i", 0.4111, 0.7377, 0.9612], ["U", "2i", 0.3172, 0.7866, 0.3849], ["C", "2i", 0.0258, 0.1763, 0.2284], ["C", "2i", 0.1169, 0.5484, 0.8389], ["C", "2i", 0.1505, 0.3478, 0.2794], ["C", "2i", 0.1809, 0.8573, 0.8576], ["C", "2i", 0.188, 0.3937, 0.873], ["C", "2i", 0.2388, 0.3181, 0.7316], ["C", "2i", 0.2528, 0.7175, 0.8921], ["O", "2i", 0.0817, 0.2538, 0.6252], ["O", "2i", 0.3053, 0.9034, 0.216], ["O", "2i", 0.3173, 0.0252, 0.5292], ["O", "2i", 0.3217, 0.6555, 0.5449], ["O", "2i", 0.4358, 0.3212, 0.7294]], "relaxed_in": "r²SCAN+rVV10", "starting_structure": "a measured one from the Crystallography Open Database"}, "ground_state": {"method": "r²SCAN+rVV10", "program": "dft", "energy_above_hull_meV_per_atom": 173, "magnetic_order": "none"}, "notes_on_the_results": {"notes": ["Every transition is moved up by 1.54 eV, which makes the least direct gap 3.86 eV, as in HSE06. That is also its band gap, to within 0.02 eV.", "The transition across r²SCAN+rVV10's least direct gap, at Γ, is forbidden or nearly so: its Kane energy 2|p|²/m is under 0.01 eV. The first transition at that point whose mean Kane energy is 1 eV or more lies 2.45 eV higher.", "Some polarisation reaches 1 per μm at 3.91 eV, and at 4.20 eV all of them do, a spread of 0.29 eV. The first polarisation lies at 54° from a and the last at 35° from c, 88° apart.", "Up to 11 eV, the mean ε₂, smoothed, has peaks of 1.1 at 4.9 eV, 2.4 at 6.0 eV, 3.0 at 7.0 eV and 2.7 at 8.8 eV.", "Local fields would lower the index and the absorption most for light polarised perpendicular to its chains. With an empty 5f shell, the real absorption can begin far under HSE06's gap. UO₃'s begins about 1 eV under it (Wei et al., Chem. Sci. 16, 6744, 2025), and uranyl salts absorb from 2.5 eV (Skrodzki et al., Sci. Rep. 8, 11629, 2018), though our HSE06 gives UO₂F₂ a gap of 5.0 eV. If p, d or f levels of uranium form a band edge, spin–orbit coupling mixes them, which can brighten a weak or forbidden transition, though not one that parity forbids, and can shrink the spread between polarisations. r²SCAN+rVV10 misplaces the f levels of uranium, so the transitions from or to them are unreliable.", "Spin–orbit coupling, which is left out, narrows the least direct gap by 0.29 eV, and may move the onsets by as much.", "A uranyl group also absorbs light from about 2.5 eV (Skrodzki et al., 2018, Sci. Rep. 8, 11629), by an excitation within the group, which a band gap leaves out."]}, "run_times": {"this_property": ["HSE06 single point with band energies (42 atoms, 24 k-points, bands at 4 k-points): 2.5 min on 32 vCPUs (AMD EPYC).", "r²SCAN+rVV10 single point with independent-particle optics, 2 runs (42 atoms, 48 k-points): 26 s (1 k-point for the optics, 79 empty bands) and 5.2 min (127 empty bands) on 16 vCPUs (AMD EPYC).", "Together these used 2.8 vCPU-hours."]}}